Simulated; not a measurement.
{"formula": "Fe3Pd12Zn", "space_group": "P4/mmm", "property": "orbital make-up of the electronic states", "method": {"name": "r²SCAN, with Löwdin's projections of the states", "program": "our DFT code", "known_error": "In our tests on 61 crystals, our DFT code and VASP agreed within 0.05 eV on a centre and 1 point on a share nine times in ten, but another choice of orbitals often changes a share by 10 to 60% of itself, and typically moves a centre by 0.1 eV, or by 0.3 for an early metal's d and 0.7 for a metal's p."}, "notes": ["Our DFT code projects the states on free atoms' orbitals, made orthogonal by Löwdin's method, and our own script averages over energy, so counts and shares are approximate.", "A shell's centre is the mean energy of the middle 80% of its filled states, over all its element's atoms, and its marks are the means around their 10% and 90% points. Its count includes its share of the bonds, so a formally empty shell has one too.", "In our tests against measurement (in arXiv:1505.05245 and arXiv:2007.11150), r²SCAN put the d states of Zn and Cd 1.6 to 3.2 eV too high.", "Energies are from the Fermi level, and states are counted down to −12 eV, or −17 for Zn 3d. A shell may have gaps between its marks, so its centre is a mean and needn't be a level. Weight in a distant band can pull a mark far out, and the centre too.", "Densities of states are of both spins, and are converged to about 5%, except beside narrow peaks and in dips. Those at the Fermi level are averaged over about 0.1 eV, so beside a steep edge they take in its tail.", "The rest of the states lies in shells that aren't named, such as most elements' outer s, or in no orbital, as between the atoms. Most metals' empty p shells aren't projected on, so their neighbours' counts and shares take in part of that weight.", "The remaining notes are on the crystal's structure and ground state.", "r²SCAN puts the magnetic metals Cr, Fe and Co too low in energy beside many of their compounds, so one that has been made can seem unstable, most of all where that element is among its competing phases.", "r²SCAN can give a metal moments that are too large, or that the real one lacks, and can choose the wrong order."], "values": {"filled_shells": {"Fe 3d": {"electrons_per_atom": 6.3, "centre_eV": -4.02, "lower_mark_eV": -5.5, "upper_mark_eV": -1.3}, "Pd 4d": {"electrons_per_atom": 9.3, "centre_eV": -2.87, "lower_mark_eV": -5.0, "upper_mark_eV": -0.9}, "Zn 3d": {"electrons_per_atom": 10.0, "centre_eV": -6.97, "lower_mark_eV": -7.1, "upper_mark_eV": -6.3}}, "states_at_the_fermi_level_per_eV_per_atom": 0.62, "mean_states_per_eV_per_atom_in_ranges_from_the_fermi_level": {"−1.5 to 0 eV": 1.15, "−0.3 to 0 eV": 0.8, "0 to 0.3 eV": 0.44, "0 to 1.5 eV": 0.72}, "shares_at_the_fermi_level_percent": {"Pd 4d": 73, "Fe 3d": 11, "the rest": 16}, "states_at_the_fermi_level_per_eV_per_atom_of_its_element": {"Fe 3d": 0.36, "Pd 4d": 0.61, "Zn 3d": 0.011}}, "structure": {"cell": {"a": 3.864, "c": 15.445}, "sites": [["Fe", "1a", 0, 0, 0], ["Fe", "2g", 0, 0, 0.2526], ["Pd", "1c", 0.5, 0.5, 0], ["Pd", "1d", 0.5, 0.5, 0.5], ["Pd", "2h", 0.5, 0.5, 0.2484], ["Pd", "4i", 0, 0.5, 0.1243], ["Pd", "4i", 0, 0.5, 0.3728], ["Zn", "1b", 0, 0, 0.5]], "relaxed_in": "r²SCAN", "starting_structure": "a calculated one from the Alexandria database"}, "ground_state": {"method": "r²SCAN", "program": "our DFT code", "energy_above_hull_meV_per_atom": 17, "magnetic_order": "ferromagnetic"}, "notes_on_the_results": {"notes": ["Within 1.5 eV of the Fermi level the density of states, per eV and atom and averaged over about 0.1 eV, is highest (2.45) at the lower end of that range. Within 1.5 eV of the Fermi level it is lowest (0.25) at the upper end of that range."]}, "run_times": {"this_property": ["Our DFT code, r²SCAN single point with density of states (16 atoms, 243 k-points, 1,445-point k-mesh for the density of states, spin-polarised): 2.5 min on 16 vCPUs (Intel Xeon)."]}}